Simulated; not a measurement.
{"formula": "SrAg2AlSi", "space_group": "Imm2", "property": "optical response and colour of a metal", "method": {"name": "r²SCAN", "program": "dft", "known_error": "In our tests on 21 metals, its reflectance near 633 nm missed the measured one by 4 percentage points in the median, but by 19 to 28 in copper, TiN and AuAl₂, and in an earlier test by 38 in VN."}, "notes": ["The spectrum is that of independent particles, without local fields or spin–orbit coupling. The free electrons' damping isn't calculated, but taken as 0.1 eV. The transitions between bands are smeared by 0.1 eV, and their lifetimes, which would smooth peaks and dips, are left out.", "A reflectance is a flat surface's at normal incidence, and the colour is that of its mirror reflection in daylight. They and ε are means over polarisations. The film is free-standing and has that mean ε, and the sunlight is AM1.5G. The sphere is far smaller than the wavelength, and a value for a range is a mean over photon energy. The dip is the lowest clear local minimum from 390 to 750 nm, and its place is only rough.", "r²SCAN puts the filled d bands of Ag too high, so any transitions from them begin too low, in a true metal by some tenths of an eV.", "The lowest plasmon is taken as the first energy at which ε₁ rises through zero with an ε₂ under 2, or under 5 if that zero is sharp. The strongest peak of energy loss can lie far higher. Over 8 eV ε₁ often grazes zero, so the plasmon can be many eV wide, and another zero could have counted. Its energy hasn't been tested against measurement."], "structure": {"cell": {"a": 4.199, "b": 4.424, "c": 11.393}, "sites": [["Sr", "2a", 0, 0, 0], ["Ag", "2a", 0, 0, 0.3902], ["Ag", "2b", 0, 0.5, 0.7282], ["Al", "2b", 0, 0.5, 0.2466], ["Si", "2a", 0, 0, 0.6148]], "relaxed_in": "r²SCAN", "starting_structure": "a calculated one from the Alexandria database"}, "values": {"unscreened_plasma_energy_of_free_electrons_eV": 4.71, "least_unscreened_plasma_energy_over_polarisations_eV": 3.9, "polarisation_of_plasmon_and_onset": "along c", "lowest_plasmon_eV": 11.75, "interband_onset_eV": null, "reflectance_percent": {"450 nm": 55, "550 nm": 44, "633 nm": 46, "650 nm": 47}, "permittivity_at_633_nm": {"ε1": 4.0, "ε2": 15}, "dip_in_reflectance": {"wavelength_nm": 560, "reflectance_percent": 44}, "interband_ε2": {"0.5 eV": 19, "0.75 eV": 11, "1 eV": 11, "1.25 eV": 9.2, "1.5 eV": 12, "2 eV": 14, "3 eV": 14, "5 eV": 5.5}, "colour_CIELAB": {"L*": 73, "a*": 5, "b*": -9, "C*": 10}, "sunlight_absorbed_by_an_opaque_piece_percent": 48, "daylight_through_a_10_nm_film_percent": 27, "width_of_hyperbolic_range_eV": 0.08, "absorption_of_a_small_sphere_in_water_um2_per_um3": {"400 to 700 nm": 14, "700 to 1350 nm": 7.7}, "mean_interband_ε2_from_800_to_2500_nm": 12}, "ground_state": {"method": "r²SCAN", "program": "dft", "energy_above_hull_meV_per_atom": 42, "magnetic_order": "none"}, "notes_on_the_results": {"notes": ["The free electrons' plasma energy is 4.71 eV (3.9 along a, 4.5 along b and 5.5 along c). The plasmon is given for light polarised along c, where the crystal conducts best. That polarisation's ε₁ first rises through zero at 1.51 eV, but with an ε₂ of 10 that is too damped to count as a plasmon. The lowest zero that is sharp, or has little loss, is the plasmon at 11.75 eV.", "Up to 8 eV, the mean ε₂ of the transitions between bands has local peaks of 19 at 0.5 eV, 18 at 1.8 eV and 21 at 2.6 eV. For light polarised along c, the ε₂ of the transitions between bands is already over 1 at 0.3 eV, the lowest energy that is looked at, so no onset is given. A clear window, in which it stays under 1 just above the plasmon, is looked for only where the plasmon lies under 5 eV.", "At 633 nm, by axis, ε is 10 + 18i along a, 2.8 + 15i along b and −0.97 + 12i along c.", "Between 0.5 and 5 eV, a small sphere of it in water absorbs with its most prominent peak at 1.42 eV, where its cross-section for each volume is 9.6 μm² per μm³ and ε is −3.6 + 8.9i for the polarisation that absorbs most. By 5 eV that cross-section has risen further, to 97. The sphere's plasmon needs ε₁ near −3.5 and a small ε₂.", "From 1.16 eV to 1.24 eV the crystal is hyperbolic: ε₁ is negative for one polarisation and positive for another, and in both larger in size than ε₂. The loss matters least at 1.20 eV, where ε is 11 + 10i along a, −1.6 + 10i along b and −13 + 12i along c. Its lower end is set by the positive ε₁, and just beyond it ε is 10 + 10i along a. Its upper end is set by the negative ε₁, and just beyond it ε is −11 + 11i along c."]}, "run_times": {"this_property": ["r²SCAN single point with independent-particle optics (5 atoms, 576 k-points, 65 bands, k·p interpolation between the k-points): 60 s on 4 vCPUs (AMD EPYC)."]}}